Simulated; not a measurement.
{"formula": "AgPO3", "space_group": "P2_1/c", "property": "orbital make-up of the electronic states", "method": {"name": "r²SCAN, with Löwdin's projections of the states", "program": "our DFT code", "known_error": "In our tests on 61 crystals, our DFT code and VASP agreed within 0.05 eV on a centre and 1 point on a share nine times in ten, but another choice of orbitals often changes a share by 10 to 60% of itself, and typically moves a centre by 0.1 eV, or by 0.3 for an early metal's d and 0.7 for a metal's p."}, "notes": ["Our DFT code projects the states on free atoms' orbitals, made orthogonal by Löwdin's method, and our own script averages over energy, so counts and shares are approximate.", "A shell's centre is the mean energy of the middle 80% of its filled states, over all its element's atoms, and its marks are the means around their 10% and 90% points. Its count includes its share of the bonds, so a formally empty shell has one too.", "Energies are from the valence-band top, and states are counted down to −12 eV. A shell may have gaps between its marks, so its centre is a mean and needn't be a level. Weight in a distant band can pull a mark far out, and the centre too.", "The shares of the highest filled and the lowest empty state are means over any states that are degenerate with them. Those within 0.3 eV can differ, since a flatter band nearby can outweigh that state.", "The remaining notes are on the crystal's structure and ground state.", "A crystal with this formula and space group has been made, but this one began from another, predicted structure, and needn't have the same arrangement of atoms.", "r²SCAN puts Cu's and Ag's filled d levels too high, so such a compound's gap is typically 0.8 to 1.5 eV too narrow, and can close."], "caution": "Some of these results are doubtful; see the notes after them.", "structure": {"cell": {"a": 5.825, "b": 4.278, "c": 11.272, "beta": 109.72}, "sites": [["Ag", "4e", 0.1685, 0.139, 0.4222], ["P", "4e", 0.3563, 0.6277, 0.6709], ["O", "4e", 0.1174, 0.4928, 0.6679], ["O", "4e", 0.4335, 0.6309, 0.2868], ["O", "4e", 0.3842, 0.7256, 0.0565]], "relaxed_in": "r²SCAN", "starting_structure": "a calculated one from the Alexandria database"}, "values": {"filled_shells": {"Ag 4d": {"electrons_per_atom": 9.9, "centre_eV": -1.42, "lower_mark_eV": -3.1, "upper_mark_eV": -0.6}, "P 3p": {"electrons_per_atom": 1.1, "centre_eV": -6.83, "lower_mark_eV": -10.7, "upper_mark_eV": -3.1}, "O 2p": {"electrons_per_atom": 4.9, "centre_eV": -4.29, "lower_mark_eV": -7.9, "upper_mark_eV": -1.7}}, "shares_within_0.3_eV_of_the_valence_band_top_percent": {"Ag 4d": 67, "O 2p": 28, "P 3p": 1, "the rest": 5}, "shares_within_0.3_eV_of_the_conduction_band_bottom_percent": {"Ag 4d": 8, "O 2p": 7, "the rest": 85}, "shares_of_the_highest_filled_state_percent": {"Ag 4d": 64, "O 2p": 31, "P 3p": 1, "the rest": 4}, "shares_of_the_lowest_empty_state_percent": {"Ag 4d": 9, "O 2p": 5, "the rest": 86}}, "ground_state": {"method": "r²SCAN", "program": "our DFT code", "energy_above_hull_meV_per_atom": 14, "magnetic_order": "none"}, "notes_on_the_results": {"notes": ["What a shell has below the lowest energy that is counted, as in the 2s bands of N, O and F, is left out, so its count can be short. That limit may run through a band here, so the marks and centres of P 3p may depend on it.", "The rest of the states lies in shells that aren't named, such as most elements' outer s, or in no orbital, as between the atoms. At the conduction-band bottom it is so large that the named shells are a poor description. Most metals' empty p shells aren't projected on, so their neighbours' counts and shares take in part of that weight.", "The remaining notes are on the crystal's structure and ground state.", "The crystal's relaxation moved far from the starting structure.", "The crystal lies 14 meV per atom above another structure of this formula, a measured one (COD 2229539) in space group P2_1/c too but with its atoms arranged differently."]}, "run_times": {"this_property": ["Our DFT code, r²SCAN single point with density of states (20 atoms, 90 k-points, 780-point k-mesh for the density of states): 39 s on 16 vCPUs (AMD EPYC)."]}}